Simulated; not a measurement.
{"formula": "CdV2O6", "space_group": "Pbcn", "property": "refractive index and optical absorption", "method": {"name": "r²SCAN by independent particles, moved to HSE06's gap, without excitons, local fields, phonons or spin–orbit coupling", "program": "dft", "known_error": "In our tests on 54 crystals with direct gaps over 1.2 eV, it missed the refractive index measured below the gap by 3% on average, while Abbe numbers were about a quarter too high, and absorption near the edge was often only half the measured."}, "notes": ["The onsets share the error of HSE06's gap. In our tests on 25 oxides of early transition metals to which it gave 2 to 4 eV, HSE06 missed the measured gap, mostly an edge of absorption, by 0.4 eV on average, and was usually too wide.", "Coordinates of k are in the reciprocal axes of the conventional cell.", "The remaining notes are on the crystal's structure and ground state.", "The measured crystal that matches it was made under high pressure, and may be only metastable at normal pressure.", "A real form can lie above another if it is made at high pressure or temperature. DFT can also misrank two forms, as r²SCAN puts rutile above anatase, and hcp Co above bcc.", "In our tests on thirteen oxides of pentavalent V, the gap in r²SCAN was from 13% narrower than the measured one to 30% wider, and more often wider."], "structure": {"cell": {"a": 14.141, "b": 5.76, "c": 4.891}, "sites": [["Cd", "4c", 0, 0.2184, 0.25], ["V", "8d", 0.1667, 0.3123, 0.7282], ["O", "8d", 0.0904, 0.117, 0.616], ["O", "8d", 0.1055, 0.4227, 0.017], ["O", "8d", 0.2467, 0.3484, 0.3974]], "relaxed_in": "r²SCAN", "starting_structure": "a measured one from the Crystallography Open Database"}, "values": {"refractive_index_at_long_wavelengths": 2.44, "electronic_permittivity": 5.96, "refractive_index_at_589_nm": 2.58, "refractive_index_at_589_nm_by_polarisation": {"along a": 2.68, "along b": 2.45, "along c": 2.61}, "birefringence_at_long_wavelengths": 0.192, "birefringence_at_589_nm": 0.232, "abbe_number": 14, "onset_of_direct_absorption_at_1_per_μm_eV": 3.75, "onset_above_band_gap_eV": 0.05, "onset_of_direct_absorption_at_10_per_μm_eV": 3.88, "direct_absorption_at_589_nm_per_μm": 0, "efficiency_of_an_ideal_solar_cell_0.5_μm_thick_by_direct_absorption_percent": 0.4}, "ground_state": {"method": "r²SCAN", "program": "dft", "energy_above_hull_meV_per_atom": 22, "magnetic_order": "none"}, "notes_on_the_results": {"notes": ["Every transition is moved up by 1.08 eV, which makes the least direct gap 3.73 eV, as in HSE06. The band gap in HSE06 is 3.70 eV, and without phonons nothing is absorbed between the two.", "The transition across r²SCAN's least direct gap, at a point near k = (0, 0.3, 0), is weak: its Kane energy 2|p|²/m is 0.25 eV, as a mean over polarisations (0.00 along a, 0.00 along b and 0.76 along c). The first transition at that point whose mean Kane energy is 1 eV or more lies 1.01 eV higher.", "Some polarisation reaches 1 per μm at 3.73 eV, and at 3.85 eV all of them do, a spread of 0.12 eV. By axis, it is first reached at 3.85 eV along a, 3.79 eV along b and 3.73 eV along c.", "Up to 11 eV, the mean ε₂, smoothed by 0.1 eV, has peaks of 10 at 5.1 eV, 6.3 at 6.6 eV and 5.9 at 8.2 eV.", "The remaining notes are on the crystal's structure and ground state.", "The crystal lies 22 meV per atom above another structure of this formula, one from the Materials Project in space group C2/m."]}, "run_times": {"this_property": ["HSE06 single point with band energies (36 atoms, 30 k-points, bands at 9 k-points): 48 s on 16 vCPUs (AMD EPYC).", "r²SCAN single point with independent-particle optics (36 atoms, 40 k-points, 20-point k-mesh for the optics, 297 bands, k·p interpolation between the k-points): 4.5 min on 4 vCPUs (Intel Xeon).", "r²SCAN single point with independent-particle optics (36 atoms, 40 k-points, 1 k-point for the optics, 93 empty bands): 79 s on 4 vCPUs (Intel Xeon).", "Together these used 36 vCPU-minutes."]}}